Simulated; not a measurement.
{"formula": "Tl2MnGeBr6", "space_group": "R-3", "property": "electric field gradients and quadrupole couplings", "method": {"name": "r²SCAN+U+rVV10 (U = 1.7 eV on Mn)", "program": "dft", "known_error": "In our tests on 74 crystals, none a known magnet or with a U, 83 quadrupole couplings lay typically 10% from the measured ones, but small ones can be far off, and in four salts with nearly degenerate d orbitals Fe's Mössbauer splittings were mostly 1.6 to 3 times too large."}, "notes": ["The gradients are for atoms at rest. Vzz is the tensor's principal value of largest size. A coupling is the size of eQVzz/h, for the isotope's tabulated quadrupole moment Q (Stone, IAEA, INDC(NDS)-0833, 2021).", "Spin–orbit coupling is left out, which can move the gradients at and beside Tl. In our tests it moved some heavy elements' by next to nothing, and Bi's in Bi₂Se₃ by over half.", "We haven't compared a gradient at Tl with measurement, so the known error doesn't cover it.", "The gradients are those of the magnetic state, whose order, uneven filling of the orbitals or slight distortion can give a site a gradient or an asymmetry that the structure's symmetry forbids. Where it makes a site's atoms differ, the largest is given. An NQR line leaves out the hyperfine field of that order, which would split it.", "The remaining notes are on the crystal's structure and ground state.", "In our tests on five chlorides and bromides, the gap in r²SCAN with a U was up to 1.5 eV too narrow.", "r²SCAN+U+rVV10 can choose the wrong magnetic order, or give one to a crystal that really has none."], "structure": {"cell": {"a": 7.622, "c": 17.997}, "sites": [["Tl", "6c", 0, 0, 0.2464], ["Mn", "3a", 0, 0, 0], ["Ge", "3b", 0, 0, 0.5], ["Br", "18f", 0.0082, 0.4354, 0.7494]], "relaxed_in": "r²SCAN+U+rVV10 (U = 1.7 eV on Mn)", "starting_structure": "a calculated one from the Alexandria database"}, "values": {"sites": {"Tl": {"Vzz_1e21_V_per_m2": 7.48, "asymmetry": 0.0}, "Mn": {"Vzz_1e21_V_per_m2": 0.46, "asymmetry": 0.01, "isotope": "55Mn", "quadrupole_coupling_size_MHz": 3.71, "highest_NQR_line_MHz": 1.11}, "Ge": {"Vzz_1e21_V_per_m2": 0.64, "asymmetry": 0.22, "isotope": "73Ge", "quadrupole_coupling_size_MHz": 3.05, "highest_NQR_line_MHz": 0.506}, "Br": {"Vzz_1e21_V_per_m2": 21.4, "asymmetry": 0.11, "Vzz_axis": "towards a neighbouring Ge", "isotope": "79Br", "quadrupole_coupling_size_MHz": 159, "highest_NQR_line_MHz": 79.9}}}, "ground_state": {"method": "r²SCAN+U+rVV10", "program": "dft", "energy_above_hull_meV_per_atom": 48, "magnetic_order": "antiferromagnetic"}, "notes_on_the_results": {"notes": ["Among the atoms of Br, Vzz lies along 3 different directions.", "By Löwdin's projections, Br's p orbital along the axis of Vzz holds 1.69 electrons, and the two across it 1.87 each on average. These counts move charge from anions to cations, so they compare only between sites with like neighbours, and to about 0.03 electron. In our tests an imbalance of under 0.2 electron followed the gradient poorly."]}, "run_times": {"this_property": ["r²SCAN+U+rVV10 single point with electric field gradients (20 atoms, 108 k-points, spin-polarised): 85 s on 16 vCPUs (Intel Xeon).", "r²SCAN+U+rVV10 single point (20 atoms, 108 k-points, spin-polarised): 1.7 min on 16 vCPUs (Intel Xeon).", "Together these used 50 vCPU-minutes."]}}